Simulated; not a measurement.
{"formula": "Ca3Te2S", "space_group": "P-3m1", "property": "refractive index and optical absorption", "method": {"name": "r²SCAN+rVV10 by independent particles, moved to HSE06's gap, without excitons, local fields, phonons or spin–orbit coupling", "program": "dft", "known_error": "In our tests on 54 crystals with direct gaps over 1.2 eV, it missed the refractive index measured below the gap by 3% on average, while Abbe numbers were about a quarter too high, and absorption near the edge was often only half the measured."}, "notes": ["If p, d or f levels of Te form a band edge, spin–orbit coupling mixes them, which can shrink the spread between polarisations.", "The onsets share the error of HSE06's gap. In our tests on 150 semiconductors to which it gave 1 to 4 eV, HSE06 missed the measured gap by 0.3 eV on average, and was up to about 1 eV too narrow in ionic ones.", "The remaining notes are on the crystal's structure and ground state.", "The gap in r²SCAN+rVV10 is typically 20 to 30% too narrow, by our tests.", "With spin–orbit coupling a gap in r²SCAN+rVV10 is usually too narrow, so it needn't be nearer the real one than the gap without."], "caution": "Some of these results are doubtful; see the notes after them.", "structure": {"cell": {"a": 4.319, "c": 10.655}, "sites": [["Ca", "1a", 0, 0, 0], ["Ca", "2d", "1/3", "2/3", 0.3549], ["Te", "2d", "1/3", "2/3", 0.8229], ["S", "1b", 0, 0, 0.5]], "relaxed_in": "r²SCAN+rVV10", "starting_structure": "a calculated one from the Open Quantum Materials Database"}, "values": {"refractive_index_at_long_wavelengths": 2.36, "electronic_permittivity": 5.57, "refractive_index_at_589_nm": 2.51, "refractive_index_at_589_nm_by_polarisation": {"across c": 2.51, "along c": 2.52}, "birefringence_at_long_wavelengths": 0.01, "birefringence_at_589_nm": 0.003, "abbe_number": null, "onset_of_direct_absorption_at_1_per_μm_eV": 3.23, "onset_above_band_gap_eV": 1.07, "onset_of_direct_absorption_at_10_per_μm_eV": 3.55, "direct_absorption_at_589_nm_per_μm": 0, "efficiency_of_an_ideal_solar_cell_0.5_μm_thick_by_direct_absorption_percent": 1.6}, "ground_state": {"method": "r²SCAN+rVV10", "program": "dft", "energy_above_hull_meV_per_atom": 46, "magnetic_order": "none"}, "notes_on_the_results": {"notes": ["Every transition is moved up by 0.51 eV, which makes the least direct gap 3.23 eV, as in HSE06. The band gap in HSE06 is 2.16 eV, and without phonons nothing is absorbed between the two.", "The transition across r²SCAN+rVV10's least direct gap, at M, is allowed: its Kane energy 2|p|²/m is 1.90 eV, as a mean over polarisations (2.8 across c and 0.00 along c).", "Some polarisation reaches 1 per μm at 3.23 eV, and at 3.63 eV all of them do, a spread of 0.39 eV. By axis, it is first reached at 3.23 eV across c and 3.63 eV along c.", "Up to 10 eV, the mean ε₂, smoothed by 0.1 eV, has a peak of 9.4 at 6.3 eV.", "The mean index rises by 0.1341 from 656 to 486 nm, for an Abbe number of 11.3, which doesn't count, since with phonons the crystal would absorb some of that light across its indirect gap.", "Sunlight (AM1.5G) offers 11.3 mA/cm² above the band gap of 2.16 eV, of which a film 500 nm thick on a mirror, with no reflection at its front, absorbs 1.0 by direct transitions. With only the radiative loss of a perfect absorber with that gap, a film's efficiency would be 1.6%. With so indirect a gap a real film also absorbs with a phonon's help, as silicon does, and could be far more efficient.", "Spin–orbit coupling, which is left out, narrows the least direct gap by 0.26 eV, and may move the onsets by as much."]}, "run_times": {"this_property": ["HSE06 single point with band energies (6 atoms, 81 k-points, bands at 2 k-points): 19 s on 16 vCPUs (AMD EPYC).", "r²SCAN+rVV10 single point with independent-particle optics (6 atoms, 144 k-points, 81 bands, k·p interpolation between the k-points): 36 s on 4 vCPUs (AMD EPYC).", "r²SCAN+rVV10 single point with independent-particle optics (6 atoms, 144 k-points, 1 k-point for the optics, 29 empty bands): 13 s on 4 vCPUs (AMD EPYC).", "Together these used 8.3 vCPU-minutes."]}}